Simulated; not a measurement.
{"formula": "Ca3Au4Bi", "space_group": "R-3m", "property": "Bader charges", "method": {"name": "r²SCAN, with Bader's analysis of the density", "program": "our DFT code", "known_error": "In our tests on over 100 crystals, our DFT code's and VASP's mean charges of an element differed by 0.01 e in the median, and by about 0.3 e at most, in perchlorates, where our DFT code's match a calculation with all the electrons."}, "notes": ["A Bader charge is not an oxidation state: in a salt it's usually smaller, and in an alloy it also counts how the atoms share the space.", "Our own script averages the atoms' charges, and gives any maximum of the density on a bond between two like atoms of a non-metal or metalloid to those atoms.", "Electrons between the atoms, as in an electride, count as an atom's unless the density has a maximum there.", "The values leave out spin–orbit coupling."], "values": {"mean_charges_e": {"Ca": 1.42, "Au": -1.05, "Bi": -0.08}, "mean_basin_volumes_Å3": {"Ca": 13.3, "Au": 29.8, "Bi": 29.2}}, "structure": {"cell": {"a": 5.058, "c": 25.499}, "sites": [["Ca", "3a", 0, 0, 0], ["Ca", "6c", 0, 0, 0.2434], ["Au", "6c", 0, 0, 0.1169], ["Au", "6c", 0, 0, 0.3661], ["Bi", "3b", 0, 0, 0.5]], "relaxed_in": "r²SCAN", "starting_structure": "a calculated one from the Alexandria database"}, "ground_state": {"method": "r²SCAN", "program": "our DFT code", "energy_above_hull_meV_per_atom": 95, "magnetic_order": "none"}, "run_times": {"this_property": ["Our DFT code, r²SCAN single point with Bader charges (8 atoms, 500 k-points): 21 s on 4 vCPUs (AMD EPYC)."]}}